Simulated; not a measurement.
{"property": "hyperfine couplings of a paramagnetic defect, as ESR and ENDOR would see them", "host": "monoclinic HfO₂", "formula": "HfO2", "defect": "Ta on a site of Hf next to Y on a site of Hf", "symbol": "Ta_Hf–Y_Hf", "charge": 1, "spin_S": "1/2", "method": "Every coupling is calculated by DFT, and not measured, in the plane-wave PAW program VASP 6.6.1 (a patched build), with the tensors as in Szász, Hornos, Marsman and Gali (Phys. Rev. B 88, 075202). Each is under its method's name: the screened hybrid HSE06; DD-PBE0, an unscreened hybrid with a share of 1/ε∞ = 0.22 of exact exchange (with ε∞ from r²SCAN in our DFT code); the meta-GGA r²SCAN; or the GGA PBEsol. With less exact exchange a trapped carrier tends to spread further. The cell has 144 sites, on r²SCAN's lattice from our DFT code, with the Γ point alone, a cutoff of 400 eV and the PAW files Hf_sv, O, Ta_sv_GW and Y_sv. The starting structure and the spin came from an earlier search over sites, shapes and spins, in r²SCAN and HSE06 in our DFT code. HSE06 relaxed it at that spin, aiming at forces under 0.05 eV/Å. Each method was then made self-consistent at that one structure and spin, from HSE06's orbitals. The contact term includes VASP's perturbative term for the core's polarisation at O, which VASP finds with a GGA's potential in every method. It leaves out the frozen core's polarisation at Hf, Ta and Y. No quadrupole coupling is given for Ta and Hf, as the field gradient there depends too much on the PAW file or on spin–orbit coupling. The calculation is scalar-relativistic, with no spin–orbit coupling, and so has no g shift and no orbital term. It has no vibrations either. Nuclear spins, moments and abundances are from EasySpin's table, after Stone (IAEA INDC(NDS)-0658 and 0650).", "lab_check": "For nuclei other than transition-metal guests' own, the method passed its check against 73 measured couplings of 45 centres: HSE06's median error in a coupling's size was 7%, with 65 within 30%. DD-PBE0's was 7%, r²SCAN's 10% and PBEsol's 19%. HSE06's median error in 16 measured quadrupole couplings' sizes was 8%, and 58 of 71 centres had the point group of their source's model. Signs weren't checked, and many of the measured values were read from abstracts or from others' tables. Another 8 measured centres have no finished calculation.", "known_error": "In tests in HSE06 on a few centres, the largest coupling of the atom with the most spin changed by up to 7% in a cell twice as large (5 centres, in SiC, AlN, Si₃N₄ and HfO₂), by up to 3% with a higher cutoff and finer grids (9 centres), and by under 1% when relaxed further (10). In the first two of those tests, weaker couplings changed by up to 11% and 6%. All of those were at the Γ point. For five more centres in smaller cells of InGaZnO₄, In₂O₃ and ZnO, three of them at a mean-value point, the higher cutoff and finer grids changed none by over 4%. In narrower gaps the spin reaches further, and the errors are larger: for Se⁺ in Si, in PBEsol, 512 sites on a mesh changed the nearest Si's coupling by about 20%, and a weaker one by over a factor of two. Each PAW file was tested on a few small radicals or free ions, against all-electron X2C in PySCF in the same functional, with the coupling's operator by our own code. Each isotope below has VASP's error in a for the worst test with s-like spin, and for the worst with pure p or d spin, whose a comes from polarisation alone, where there was such a test. Those errors are percentages of the all-electron HSE06 value, and a positive one lies on the side away from zero. With p or d spin, much of r²SCAN's and PBEsol's difference from HSE06 in a is this error in the core's treatment, so b and the atoms' spins compare the functionals more fairly. The field gradients weren't tested in that way. Quadrupole couplings of B, Zn, Ga, Ge and In may be somewhat off. Searching 61 defects again, with three times the random moves, found a lower state at 7 of their 183 stable charges (4%).", "definitions": "Couplings are for H = S·A·I, with the state's whole spin S, and include the sign of the isotope's magnetic moment. The isotropic part a is the contact term. The axial part b is half of the dipolar principal value of largest size, so an axial tensor has a + 2b along its axis and a − b across it. At g = 2, 28.0 MHz splits a line by 1 mT. Vzz is the electric field gradient's principal value of largest size, and η is |Vxx − Vyy|/|Vzz|. In the methods other than HSE06, b and Vzz are from the principal values whose axes lie nearest to HSE06's. An atom's spin is the net spin, in electrons, of all the space that is nearer to it than to any other atom, so a vacancy's is shared among its neighbours. The parts by angular momentum are those within its PAW sphere, which misses much of a diffuse orbital and can take in some of a neighbour's. Places are in Å from the defect's middle. They and the axes are in the Cartesian frame of the primitive cell below. A small v is a vacancy.", "notes": ["No a is given in r²SCAN for Ta. In the other methods it may be well off too, through the PAW file. "], "structure_in_HSE06": {"in_words": "One Ta lies on a 7-fold site of Hf, with 7 O at 1.90 to 2.20 Å. One Y lies on a 7-fold site of Hf, with 7 O at 2.16 to 2.37 Å. Those two atoms are 3.96 Å apart.", "atoms_as_element_x_y_z_spin": ["Ta 1.44 1.34 -0.20 0.00", "Y -1.44 -1.34 0.20 0.00", "O -0.16 0.34 -0.45 0.02", "O 0.32 2.79 0.47 0.00", "O 0.75 1.95 -2.05 0.00", "O 2.97 2.41 -1.13 0.00", "O 2.06 -0.11 1.17 0.01", "O 0.40 -2.41 0.60 0.00", "O 2.55 2.32 1.41 0.00", "O 2.49 -0.19 -1.38 0.00", "O -2.17 -2.84 -1.25 0.00", "O -3.03 -0.11 1.32 0.01", "O -2.59 -2.87 1.48 0.00", "O -2.58 -0.19 -1.44 0.00", "O -0.59 -0.55 2.26 0.80"]}, "spin_on_all_atoms_by_element": {"HSE06": {"Hf": -0.03, "O": 1.04, "Ta": 0.0, "Y": 0.0}, "DD-PBE0": {"Hf": -0.03, "O": 1.04, "Ta": 0.0, "Y": 0.0}, "r²SCAN": {"Hf": -0.04, "O": 1.05, "Ta": 0.0, "Y": 0.0}, "PBEsol": {"Hf": -0.04, "O": 1.05, "Ta": 0.0, "Y": 0.0}}, "isotopes": {"⁸⁹Y": {"I": "1/2", "γ/2π_MHz/T": -2.095, "natural_abundance_percent": 100.0, "tests_on_radicals": {"with pure d spin": "none", "with s-like spin": {"all_electron_a_in_HSE06_MHz": -782, "VASP's_error_percent": {"HSE06": 3, "r²SCAN": 4, "PBEsol": 3}}, "VASP's_error_in_b_in_HSE06_percent": 8}}, "¹⁸¹Ta": {"I": "7/2", "γ/2π_MHz/T": 5.163, "Q_barn": 3.17, "natural_abundance_percent": 99.988, "tests_on_radicals": {"with pure d spin": {"all_electron_a_in_HSE06_MHz": -978, "VASP's_error_percent": {"HSE06": 28, "r²SCAN": 41, "PBEsol": 19}}}}, "¹⁷O": {"I": "5/2", "γ/2π_MHz/T": -5.774, "Q_barn": -0.0256, "natural_abundance_percent": 0.038, "tests_on_radicals": {"with s-like spin": {"all_electron_a_in_HSE06_MHz": -275, "VASP's_error_percent": {"HSE06": 3, "r²SCAN": 15, "PBEsol": 6}}, "with pure p spin": {"all_electron_a_in_HSE06_MHz": -58.8, "VASP's_error_percent": {"HSE06": 5, "r²SCAN": 69, "PBEsol": 19}}, "VASP's_error_in_b_in_HSE06_percent": 2}}, "¹⁷⁷Hf": {"I": "7/2", "γ/2π_MHz/T": 1.728, "Q_barn": 3.37, "natural_abundance_percent": 18.6, "tests_on_radicals": {"with pure d spin": "none", "with s-like spin": {"all_electron_a_in_HSE06_MHz": 511, "VASP's_error_percent": {"HSE06": 10, "r²SCAN": 10, "PBEsol": 12}}, "VASP's_error_in_b_in_HSE06_percent": -7}}}, "about_the_shells": "No symmetry was imposed on the runs. The approximate point group has those of the crystal's operations that keep the nearby atoms within 0.07 Å (0.2 Å in a flexible network, if its bonds match), and the main spins and their couplings within 15%, in HSE06 or on a mesh if one was run. Spins and tensors are averaged over it, since the supercell and its k-point often have less symmetry than the defect. Where they split like nuclei by more than that, the group found is too low. A shell is the nuclei of one element that lie about as far from the defect's middle and whose principal values match within about 5% of the largest, by symmetry or by chance. Its values are their mean, and its place, neighbours and axis are those of one of them. Only the defect's own atoms, those with the most spin and the most strongly coupled are given, and none that lies nearly as close to the defect's image in the next cell. The values are for one frozen structure, whose spin can be gathered on fewer atoms than ESR finds. A real centre that hops or tunnels between like distortions shows their average, and one on another of the host's sites may differ.", "approximate_point_group": "C1", "shells": [{"nucleus": "⁸⁹Y", "count": 1, "role": "the defect's own", "place_Å": "-1.44 -1.34 0.20", "from_the_nearest_atom_with_the_most_spin_Å": 2.37, "neighbours": "7 O at 2.16 to 2.37 Å", "spin_on_each_atom": {"HSE06": -0.004, "DD-PBE0": -0.004, "r²SCAN": -0.004, "PBEsol": -0.004}, "spin_in_its_sphere_in_HSE06": {"s": -0.001, "p": -0.002, "d": -0.005}, "isotropic_a_MHz": {"HSE06": 2.53, "DD-PBE0": 2.44, "r²SCAN": 2.65, "PBEsol": 2.07}, "axial_b_MHz": {"HSE06": -0.25, "DD-PBE0": -0.25, "r²SCAN": -0.13, "PBEsol": -0.05}, "principal_values_in_HSE06_MHz": [2.89, 2.68, 2.04], "axis_of_b_in_HSE06": "0.37 -0.10 0.92"}, {"nucleus": "¹⁸¹Ta", "count": 1, "role": "the defect's own", "place_Å": "1.44 1.34 -0.20", "from_the_nearest_atom_with_the_most_spin_Å": 3.71, "neighbours": "7 O at 1.90 to 2.20 Å", "spin_on_each_atom": {"HSE06": -0.001, "DD-PBE0": -0.001, "r²SCAN": -0.002, "PBEsol": -0.002}, "spin_in_its_sphere_in_HSE06": {"s": -0.001, "d": -0.001}, "isotropic_a_MHz": {"HSE06": -2.22, "DD-PBE0": -2.21, "PBEsol": -4.56}, "axial_b_MHz": {"HSE06": 0.18, "DD-PBE0": 0.17, "r²SCAN": 0.12, "PBEsol": 0.08}, "principal_values_in_HSE06_MHz": [-2.49, -2.29, -1.86], "axis_of_b_in_HSE06": "-0.69 -0.21 0.69"}, {"nucleus": "¹⁷O", "count": 1, "role": "the one with the most spin in HSE06", "place_Å": "-0.59 -0.55 2.26", "neighbours": "2 Hf at 2.14 to 2.15 Å and 1 Y at 2.37 Å", "spin_on_each_atom": {"HSE06": 0.797, "DD-PBE0": 0.775, "r²SCAN": 0.648, "PBEsol": 0.468}, "spin_in_its_sphere_in_HSE06": {"s": 0.011, "p": 0.637}, "isotropic_a_MHz": {"HSE06": -44.5, "DD-PBE0": -41.5, "r²SCAN": -77.0, "PBEsol": -17.6}, "core's_part_of_a_in_HSE06_MHz": 100, "axial_b_MHz": {"HSE06": -118, "DD-PBE0": -116, "r²SCAN": -97.7, "PBEsol": -68.2}, "principal_values_in_HSE06_MHz": [-281, 74.2, 73.8], "axis_of_b_in_HSE06": "0.55 0.78 -0.29", "quadrupole_coupling_eQVzz/h_MHz": {"HSE06": -14.2, "DD-PBE0": -13.9, "r²SCAN": -11.4, "PBEsol": -7.62}, "η_in_HSE06": 0.29}, {"nucleus": "¹⁷O", "count": 1, "place_Å": "-0.16 1.88 3.07", "from_the_nearest_atom_with_the_most_spin_Å": 2.6, "neighbours": "3 Hf at 2.06 to 2.17 Å", "spin_on_each_atom": {"HSE06": 0.1, "DD-PBE0": 0.108, "r²SCAN": 0.126, "PBEsol": 0.122}, "spin_in_its_sphere_in_HSE06": {"s": 0.003, "p": 0.089}, "isotropic_a_MHz": {"HSE06": -17.5, "DD-PBE0": -17.1, "r²SCAN": -22.6, "PBEsol": -10.6}, "core's_part_of_a_in_HSE06_MHz": 14.4, "axial_b_MHz": {"HSE06": -17.0, "DD-PBE0": -18.2, "r²SCAN": -20.6, "PBEsol": -18.9}, "principal_values_in_HSE06_MHz": [-51.4, -0.54, -0.42], "axis_of_b_in_HSE06": "-0.16 0.84 0.51", "quadrupole_coupling_eQVzz/h_MHz": {"HSE06": -1.51, "DD-PBE0": -1.64, "r²SCAN": -1.9, "PBEsol": -1.67}, "η_in_HSE06": 0.71}, {"nucleus": "¹⁷O", "count": 1, "place_Å": "-0.20 -3.13 3.16", "from_the_nearest_atom_with_the_most_spin_Å": 2.76, "neighbours": "3 Hf at 2.03 to 2.15 Å", "spin_on_each_atom": {"HSE06": 0.055, "DD-PBE0": 0.059, "r²SCAN": 0.076, "PBEsol": 0.081}, "spin_in_its_sphere_in_HSE06": {"s": 0.002, "p": 0.05}, "isotropic_a_MHz": {"HSE06": -9.46, "DD-PBE0": -9.15, "r²SCAN": -13.0, "PBEsol": -5.73}, "core's_part_of_a_in_HSE06_MHz": 8.13, "axial_b_MHz": {"HSE06": -9.69, "DD-PBE0": -10.3, "r²SCAN": -12.7, "PBEsol": -12.7}, "principal_values_in_HSE06_MHz": [-28.8, 0.41, 0.06], "axis_of_b_in_HSE06": "-0.43 0.90 -0.02", "quadrupole_coupling_eQVzz/h_MHz": {"HSE06": -1.29, "DD-PBE0": -1.31, "r²SCAN": -1.37, "PBEsol": -1.23}, "η_in_HSE06": 0.87}, {"nucleus": "¹⁷⁷Hf", "count": 1, "place_Å": "1.14 -1.79 2.44", "from_the_nearest_atom_with_the_most_spin_Å": 2.14, "neighbours": "7 O at 2.03 to 2.29 Å", "spin_on_each_atom": {"HSE06": -0.013, "DD-PBE0": -0.013, "r²SCAN": -0.014, "PBEsol": -0.01}, "spin_in_its_sphere_in_HSE06": {"s": -0.001, "p": -0.001, "d": -0.014}, "isotropic_a_MHz": {"HSE06": -17.8, "DD-PBE0": -17.3, "r²SCAN": -16.6, "PBEsol": -12.1}, "axial_b_MHz": {"HSE06": -0.8, "DD-PBE0": -0.77, "r²SCAN": -0.68, "PBEsol": -0.42}, "principal_values_in_HSE06_MHz": [-19.4, -17.5, -16.5], "axis_of_b_in_HSE06": "0.81 -0.57 -0.09"}, {"nucleus": "¹⁷⁷Hf", "count": 1, "place_Å": "-1.99 0.96 2.91", "from_the_nearest_atom_with_the_most_spin_Å": 2.15, "neighbours": "7 O at 2.06 to 2.18 Å", "spin_on_each_atom": {"HSE06": -0.015, "DD-PBE0": -0.015, "r²SCAN": -0.016, "PBEsol": -0.011}, "spin_in_its_sphere_in_HSE06": {"s": -0.001, "p": -0.001, "d": -0.015}, "isotropic_a_MHz": {"HSE06": -17.9, "DD-PBE0": -17.4, "r²SCAN": -16.8, "PBEsol": -12.3}, "axial_b_MHz": {"HSE06": 0.71, "DD-PBE0": 0.7, "r²SCAN": 0.6, "PBEsol": 0.34}, "principal_values_in_HSE06_MHz": [-19.3, -17.9, -16.4]}, {"nucleus": "¹⁷O", "count": 1, "place_Å": "-0.16 0.34 -0.45", "from_the_nearest_atom_with_the_most_spin_Å": 2.88, "neighbours": "1 Ta at 1.90 Å, 1 Hf at 2.18 Å and 1 Y at 2.21 Å", "spin_on_each_atom": {"HSE06": 0.017, "DD-PBE0": 0.018, "r²SCAN": 0.026, "PBEsol": 0.032}, "spin_in_its_sphere_in_HSE06": {"s": 0.001, "p": 0.016}, "isotropic_a_MHz": {"HSE06": -3.52, "DD-PBE0": -3.42, "r²SCAN": -4.99, "PBEsol": -2.71}, "core's_part_of_a_in_HSE06_MHz": 2.56, "axial_b_MHz": {"HSE06": -3.22, "DD-PBE0": -3.4, "r²SCAN": -4.68, "PBEsol": -5.13}, "principal_values_in_HSE06_MHz": [-9.96, -0.42, -0.16], "axis_of_b_in_HSE06": "-0.31 0.04 0.95", "quadrupole_coupling_eQVzz/h_MHz": {"HSE06": -0.9, "DD-PBE0": -0.84, "r²SCAN": -0.66, "PBEsol": -0.47}, "η_in_HSE06": 0.89}], "agreement_between_methods": {"about": "Each is against HSE06. The overlap is 1 − Σ|s − s′|/Σ(|s| + |s′|) over all atoms, and is 1 where their spins are the same. The counts and the mean are over the shells above that have a principal value of 5 MHz or more in HSE06, and the mean is of the changes' sizes, in the principal value whose axis lies nearest to that of HSE06's largest. DD-PBE0 has nearly HSE06's share of exact exchange in this host, so their agreement is little test.", "DD-PBE0": {"overlap_of_the_atoms'_spins": 0.98, "shells_with_the_same_sign_of_a": "6 of 6", "same_strongest_shell": true, "mean_change_in_the_largest_principal_value_percent": 3}, "r²SCAN": {"overlap_of_the_atoms'_spins": 0.85, "shells_with_the_same_sign_of_a": "6 of 6", "same_strongest_shell": true, "mean_change_in_the_largest_principal_value_percent": 20}, "PBEsol": {"overlap_of_the_atoms'_spins": 0.68, "shells_with_the_same_sign_of_a": "6 of 6", "same_strongest_shell": true, "mean_change_in_the_largest_principal_value_percent": 26}}, "host_crystal": {"space_group": "P2_1/c", "primitive_cell_Å": ["5.1136 0.0000 -0.0068", "0.0000 5.1816 0.0000", "-0.8647 0.0000 5.2237"], "supercell_matrix": [[-1, 2, -1], [1, 2, 1], [2, -1, -1]], "nearest_image_Å": 12.4}, "run_times": ["a rough start in PBEsol or PBEsol+U, an HSE06 relaxation, and the couplings in HSE06 and then in the three other methods, in VASP (144 atoms): 9,587 s on 16 vCPUs (AMD EPYC)."]}